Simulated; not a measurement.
{"formula": "Pt2SnSe6", "space_group": "C2/m", "property": "band gap", "method": {"name": "HSE06, without phonons or spin–orbit coupling, but for the values that name the coupling", "program": "dft", "known_error": "In our tests on nine compounds of Pd, Pt or Ir without moments, none an oxide, fluoride or chloride, HSE06 missed the measured gap by 0.3 eV on average, either way."}, "notes": ["HSE06's band edges were sought on its k-mesh, at points where the ground state's bands lie at or near their edges, and where its own levels pointed to a narrower gap. So a place that symmetry doesn't fix is usually taken from those bands, and is only rough.", "The change that spin–orbit coupling makes to the gap is from HSE06 made self-consistent with it.", "Coordinates of k are in the reciprocal axes of the conventional cell."], "values": {"band_gap_eV": 1.01, "gap_type": "indirect", "valence_top_at": "Γ", "conduction_bottom_at": "near k = (0, 0.29, 0)", "least_direct_gap_eV": 1.6, "least_direct_gap_at": "near k = (0, 0, 0.33)", "band_gap_with_spin_orbit_eV": 0.97, "least_direct_gap_with_spin_orbit_eV": 1.58}, "structure": {"cell": {"a": 11.86, "b": 3.745, "c": 10.378, "beta": 113.6}, "sites": [["Pt", "4i", 0.3312, 0, 0.6642], ["Sn", "2a", 0, 0, 0], ["Se", "4i", 0.0136, 0, 0.2655], ["Se", "4i", 0.3229, 0, 0.4195], ["Se", "4i", 0.3217, 0, 0.9018]], "relaxed_in": "r²SCAN+rVV10", "starting_structure": "a guess, made by putting other elements into another crystal's structure, and relaxing or resizing it with learned potentials"}, "ground_state": {"method": "r²SCAN+rVV10", "program": "dft", "energy_above_hull_meV_per_atom": 1, "band_gap_eV": 0.68, "band_gap_with_spin_orbit_eV": 0.64, "magnetic_order": "none"}, "run_times": {"this_property": ["HSE06 single point with band energies, 2 runs (9 atoms): 30 s (25 k-points, bands at 2 k-points) and 85 s (100 k-points, bands at 8 k-points) on 16 vCPUs (AMD EPYC).", "HSE06 single point (9 atoms, 100 k-points): 3.0 min on 16 vCPUs (AMD EPYC).", "HSE06+SOC single point with band energies (9 atoms, 25 k-points, bands at 2 k-points): 2.1 min on 16 vCPUs (AMD EPYC).", "Together these used 1.9 vCPU-hours."]}}